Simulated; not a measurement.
{"formula": "SrAl4", "space_group": "I4/mmm", "property": "Seebeck coefficient against doping and temperature", "of": {"carriers": "holes"}, "method": {"name": "Boltzmann equation at a constant relaxation time, on r²SCAN's bands with spin–orbit coupling", "program": "The DFT code and BoltzTraP2 26.3.1", "known_error": "In our tests on six undoped semimetals at 300 K, it had the wrong sign in four, and missed the measured coefficients by 9 to 177 μV/K. In later tests with the DFT code on ScAs and WSi₂, whose bands overlap by over 1 eV, it had the right signs, and missed their small coefficients by up to 7 μV/K. Our only test on a doped crystal whose bands overlap by over 0.1 eV in r²SCAN was Cu₃SbSe₄, which is really a semiconductor, and there it missed measured coefficients by up to 340 μV/K."}, "notes": ["BoltzTraP2 interpolated the bands from 780 k-points that symmetry leaves distinct, and misses further points near the edges by about 22 meV.", "Each mass is that of one parabolic band with as many holes and the same conductivity or Seebeck coefficient. Those are of the holes alone, and count the undoped crystal's own among them.", "The values without an axis are for grains of all orientations side by side.", "While one sign of carrier conducts, the coefficient depends on how the relaxation time changes with energy, and not on its length. The second set of values has scattering in proportion to the density of states, which in doped crystals missed measurements by more, nearly always falling short, and sometimes had the wrong sign. Among undoped semimetals it had the measured sign in CoSi, NbP, NbAs, TaAs and ScAs, but on r²SCAN's bands not in Fe₂VAl.", "Doping only moves the Fermi level in the static crystal's bands, which is crude at 10²¹ per cm³. Phonon drag and polarons are left out, and whether the crystal can be so doped or so heated isn't calculated."], "caution": "Some of these results are doubtful; see the notes after them.", "values": {"seebeck_coefficient_microvolt_per_K": null}, "structure": {"cell": {"a": 4.455, "c": 11.208}, "sites": [["Sr", "2a", 0, 0, 0], ["Al", "4d", 0, 0.5, 0.25], ["Al", "4e", 0, 0, 0.3833]], "relaxed_in": "r²SCAN", "starting_structure": "a calculated one from the Materials Project"}, "ground_state": {"method": "r²SCAN", "program": "dft", "energy_above_hull_meV_per_atom": 0, "magnetic_order": "none"}, "notes_on_the_results": {"notes": ["The interpolation misses further points near the edges by about 22 meV, which is more than our check allows. So the figures are only a guide, and aren't counted as this crystal's values.", "The undoped crystal's own electrons and holes change the coefficient by 10 μV/K or more up to 10²¹ per cm³ at 300 K, up to 10²¹ at 600 K and up to 10²¹ at 900 K, and the second set's often at heavier doping and lower temperature too. Those values, of which some even have their sign reversed, hang on the overlap, and on giving electrons and holes the same relaxation time. r²SCAN can close a real gap.", "The bands have an overlap of 0.65 eV, against an overlap of 0.62 eV without spin–orbit coupling. A narrow gap or an overlap can change much with the method, and these results with it.", "Within 0.3 eV of their top, the valence bands have maxima at a point near k = (0.09, 0.08, 0.95) (4 valleys), at a point near k = (0.16, 0.16, 0.79) (8 valleys, 0.08 eV lower), at a point near k = (0, 0, 0.37) (2 valleys, 0.11 eV lower), at a point near k = (0.22, 0.12, 0.99) (8 valleys, shared by 2 bands, 0.14 eV lower) and further off at other points. Here k is in the reciprocal axes of the conventional cell. Valleys with a barrier of under 15 meV between them count as one.", "If the real crystal has a gap, even HSE06 may leave it too narrow or closed, since the structure was relaxed without one, which can move the bonds that set it.", "The undoped values hang on the overlap, and the coefficient above all on the assumption that electrons and holes have the same relaxation time. At 300, 600 and 900 K the two sets disagree even in its sign, so the bands alone don't settle it.", "No doping that was calculated gives the coefficient the carriers' own sign, so they have no power factor."]}, "run_times": {"this_property": ["r²SCAN+SOC single point with band energies, 4 runs (5 atoms, 512 k-points): from 8 s (bands at 48 k-points) to 13 s (bands at 265 k-points) on 16 vCPUs (AMD EPYC), summing to 44 s.", "BoltzTraP2, band interpolation and Boltzmann transport (5 atoms, 7 bands, 780 irreducible k-points): 32 s on 4 vCPUs (AMD EPYC).", "BoltzTraP2, band interpolation and search for valleys (5 atoms, 7 bands, 780 irreducible k-points): 28 s on 4 vCPUs (AMD EPYC).", "Together these used 16 vCPU-minutes."]}}